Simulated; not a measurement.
{"formula": "BaSr4Al9", "space_group": "R-3m", "property": "optical response and colour of a metal", "method": {"name": "r²SCAN", "program": "dft", "known_error": "In our tests on 21 metals, its reflectance near 633 nm missed the measured one by 4 percentage points in the median, but by 19 to 28 in copper, TiN and AuAl₂, and in an earlier test by 38 in VN."}, "notes": ["The spectrum is that of independent particles, without local fields or spin–orbit coupling. The free electrons' damping isn't calculated, but taken as 0.1 eV. The transitions between bands are smeared by 0.1 eV, and their lifetimes, which would smooth peaks and dips, are left out.", "A reflectance is a flat surface's at normal incidence, and the colour is that of its mirror reflection in daylight. They and ε are means over polarisations. The film is free-standing and has that mean ε, and the sunlight is AM1.5G. The sphere is far smaller than the wavelength, and a value for a range is a mean over photon energy. The dip is the lowest clear local minimum from 390 to 750 nm, and its place is only rough.", "The lowest plasmon is taken as the first energy at which ε₁ rises through zero with an ε₂ under 2, or under 5 if that zero is sharp. The strongest peak of energy loss can lie far higher. Over 8 eV ε₁ often grazes zero, so the plasmon can be many eV wide, and another zero could have counted. Its energy hasn't been tested against measurement."], "values": {"unscreened_plasma_energy_of_free_electrons_eV": 3.05, "least_unscreened_plasma_energy_over_polarisations_eV": 1.65, "polarisation_of_plasmon_and_onset": "across c", "lowest_plasmon_eV": 11.63, "interband_onset_eV": null, "reflectance_percent": {"450 nm": 56, "550 nm": 57, "633 nm": 53, "650 nm": 53}, "permittivity_at_633_nm": {"ε1": 1.5, "ε2": 20}, "dip_in_reflectance": {"wavelength_nm": 690, "reflectance_percent": 53}, "interband_ε2": {"0.5 eV": 53, "0.75 eV": 45, "1 eV": 35, "1.25 eV": 25, "1.5 eV": 22, "2 eV": 21, "3 eV": 14, "5 eV": 4.6}, "colour_CIELAB": {"L*": 80, "a*": -3, "b*": 0, "C*": 3}, "sunlight_absorbed_by_an_opaque_piece_percent": 41, "daylight_through_a_10_nm_film_percent": 21, "width_of_hyperbolic_range_eV": 0.0, "absorption_of_a_small_sphere_in_water_um2_per_um3": {"400 to 700 nm": 15, "700 to 1350 nm": 5.9}, "mean_interband_ε2_from_800_to_2500_nm": 35}, "structure": {"cell": {"a": 5.895, "c": 35.868}, "sites": [["Ba", "3a", 0, 0, 0], ["Sr", "6c", 0, 0, 0.1829], ["Sr", "6c", 0, 0, 0.2822], ["Al", "3b", 0, 0, 0.5], ["Al", "6c", 0, 0, 0.3778], ["Al", "18h", 0.1625, 0.8375, 0.1016]], "relaxed_in": "r²SCAN", "starting_structure": "a calculated one, made by putting other elements into a structure from the Materials Project or the Crystallography Open Database and relaxing it with the learned potential PET-OMat"}, "ground_state": {"method": "r²SCAN", "program": "dft", "energy_above_hull_meV_per_atom": 0, "magnetic_order": "none"}, "notes_on_the_results": {"notes": ["The free electrons' plasma energy is 3.05 eV (3.5 across c and 1.7 along c). The plasmon is given for light polarised across c, where the crystal conducts best. That polarisation's ε₁ first rises through zero at 1.62 eV, but with an ε₂ of 20 that is too damped to count as a plasmon. The lowest zero that is sharp, or has little loss, is the plasmon at 11.63 eV.", "For light polarised across c, the ε₂ of the transitions between bands is already over 1 at 0.3 eV, the lowest energy that is looked at, so no onset is given. A clear window, in which it stays under 1 just above the plasmon, is looked for only where the plasmon lies under 5 eV.", "At 633 nm, by axis, ε is −0.38 + 21i across c and 5.2 + 20i along c. Depending on the polarisation, it reflects 54% across c and 50% along c, a contrast of 4 points.", "The absorption of a small sphere of it in water has no strong, clear peak between 0.5 and 5 eV, but rises to 104 μm² per μm³ by 5 eV. The sphere's plasmon needs ε₁ near −3.5 and a small ε₂.", "From 0.3 eV, the lowest energy that is looked at, to 1.16 eV, ε₁ is negative for one polarisation and positive for another, and that is the widest of several such stretches. But to count as hyperbolic it has to be larger in size than ε₂ in both, and no such range is 0.05 eV wide. Within that stretch it comes nearest at 0.36 eV, where ε is −77 + 108i across c and 45 + 42i along c."]}, "run_times": {"this_property": ["r²SCAN single point with independent-particle optics (14 atoms, 242 k-points, 124 empty bands): 36 min on 16 vCPUs (AMD EPYC)."]}}